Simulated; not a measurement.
{"formula": "Cs2CrCl6", "space_group": "P6_3mc", "property": "magnetic ground state among collinear orders", "method": {"name": "r²SCAN+U+rVV10 (U = 1 eV on Cr)", "program": "dft", "known_error": "On oxides and halides with a U in our tests, it told rightly whether a magnet has a net moment or is an antiferromagnet in 158 of 184, missed measured ordered moments by 0.3 μB on average, and gave an order to 10 of 11 that really have none. Its competing phases and elements may have used any of our builds. Put on one zero, their energies agreed within 0.13 meV per atom in nine of ten, but about one magnetic run in fifty ended in another state."}, "notes": ["The moments are spins alone, and a site's is that within a sphere whose radius is about 0.4 of its atom's shortest bond.", "A label such as Cl1 counts that element's sites, in the structure's order.", "In our tests on five chlorides and bromides, the gap in r²SCAN with a U was up to 1.5 eV too narrow."], "caution": "Some of these results are doubtful; see the notes after them.", "structure": {"cell": {"a": 7.117, "c": 11.541}, "sites": [["Cs", "2a", 0, 0, 0], ["Cs", "2b", "1/3", "2/3", 0.2417], ["Cr", "2b", "1/3", "2/3", 0.8646], ["Cl", "6c", 0.1794, 0.8206, 0.752], ["Cl", "6c", 0.4857, 0.5143, 0.9807]], "relaxed_in": "r²SCAN+U+rVV10 (U = 1 eV on Cr)", "starting_structure": "a calculated one from the Alexandria database"}, "values": {"magnetic_order": "ferromagnetic", "kind_of_order_is_decided_in_this_method": true, "net_moment_μB_per_formula_unit": 2.0, "magnetisation_T": 0.092, "site_moments_μB": {"Cr": 2.07, "Cl1": -0.04, "Cl2": -0.04}, "list_of_orders": [{"order": "parallel spins", "energy_meV_per_magnetic_atom": 0}, {"order": "spins opposed in half of the Cr–Cr pairs at 7.08 Å and none at 7.12 Å", "energy_meV_per_magnetic_atom": 1.2}, {"order": "spins opposed in 1/3 of the Cr–Cr pairs at 7.08 Å and 2/3 at 7.12 Å", "energy_meV_per_magnetic_atom": 1.3}, {"order": "spins opposed in half of the Cr–Cr pairs at 7.08 Å and 2/3 at 7.12 Å", "energy_meV_per_magnetic_atom": 1.7}, {"order": "spins opposed in all of the Cr–Cr pairs at 7.08 Å and none at 7.12 Å", "energy_meV_per_magnetic_atom": 2.2}]}, "ground_state": {"method": "r²SCAN+U+rVV10", "program": "dft", "energy_above_hull_meV_per_atom": 64}, "notes_on_the_results": {"notes": ["By their coarse meshes of k-points, the list's energies can be several meV off.", "Another structure of this formula, one built by analogy with a form of Cs₂MnCl₆, in space group Fm-3m, lies 8 meV per atom below the crystal.", "This is the lowest state found from 12 collinear starts. The list's distances and energies, per Cr, are from rougher runs with fewer k-points, on the structure relaxed from parallel spins. With the full k-points, and relaxed only where that promised a gain, the best other state lies 1.2 meV per Cr higher. The list leaves out further states, from +2.0 up.", "The electrons with a U may settle in several states, and this is the lowest that a search found in this cell."]}}